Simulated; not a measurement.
{"formula": "NaAc2NbO6", "space_group": "P2_1/c", "property": "spin–orbit splittings at the band edges", "method": {"name": "r²SCAN with spin–orbit coupling", "program": "dft", "known_error": "In our tests on 11 semiconductors with no atom heavier than tellurium, r²SCAN's split-off energies were typically 5% under the measured ones (in Carrier and Wei, arXiv:cond-mat/0403409), while its gaps are usually too narrow, and its spin splittings have had only one test against measurement (Sakano et al., arXiv:1205.3005)."}, "notes": ["The bands, and so the gap, were made self-consistent with spin–orbit coupling, with no atom moved.", "The crystal has an inversion, which with time reversal keeps every level twofold, so no band's spins are split.", "Coordinates of k are in the reciprocal axes of the conventional cell.", "The remaining notes are on the crystal's structure and ground state.", "In a wide-gap oxide of Ti, V, Nb, Ta, Mo or W, the gap in r²SCAN is typically 0 to 15% below the measured edge of absorption, by our tests."], "values": {"r²SCAN_gap_without_the_coupling_eV": 4.05, "r²SCAN_gap_with_the_coupling_eV": 4.02, "valence_top_at": "near k = (0.06, 0.5, −0.02)", "conduction_bottom_at": "Γ", "valence_spin_splitting_meV": 0, "valence_spin_splitting_coefficient_α_eV_Å": 0, "conduction_spin_splitting_meV": 0, "conduction_spin_splitting_coefficient_α_eV_Å": 0}, "structure": {"cell": {"a": 5.828, "b": 6.034, "c": 10.093, "beta": 124.96}, "sites": [["Na", "2a", 0, 0, 0], ["Ac", "4e", 0.2369, 0.0527, 0.7478], ["Nb", "2d", 0.5, 0, 0.5], ["O", "4e", 0.1761, 0.18, 0.4549], ["O", "4e", 0.2672, 0.7253, 0.4437], ["O", "4e", 0.3671, 0.0379, 0.2702]], "relaxed_in": "r²SCAN", "starting_structure": "a guess, made by putting other elements into another crystal's structure, and relaxing or resizing it with learned potentials"}, "ground_state": {"method": "r²SCAN", "program": "dft", "energy_above_hull_meV_per_atom": 0, "magnetic_order": "none"}, "notes_on_the_results": {"notes": ["Without the coupling, neither edge is a threefold level that lies clear of the other bands, so no split-off energy is given."]}, "run_times": {"this_property": ["r²SCAN+SOC single point with band energies (20 atoms, 36 k-points, with a search for the band edges over many further k-points): 12 min on 16 vCPUs (Intel Xeon)."]}}